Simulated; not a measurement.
{"formula": "C15H23NO", "space_group": "C2", "property": "effective masses", "method": {"name": "r²SCAN+rVV10 without spin–orbit coupling or phonons, as the bare bands' conductivity masses, averaged over each edge's carriers at 300 K", "program": "The DFT code and BoltzTraP2 26.3.1"}, "notes": ["A carrier's mass is the harmonic mean over directions.", "The distance to the next band is the least at one k-point, among the states within 0.1 eV of the edge.", "A density-of-states mass gives the effective density of states at 300 K, and can lie under the conductivity mass where a band isn't parabolic.", "Values are capped at 50 mₑ. A heavier mass is only rough, and the interpolation's noise can make it far too light.", "Coordinates of k are in the reciprocal axes of the conventional cell.", "The remaining notes are on the crystal's structure and ground state.", "In a crystal of molecules, the gap in r²SCAN+rVV10 was typically 35 to 45% narrower than by G₀W₀ in our tests."], "caution": "Some of these results are doubtful; see the notes after them.", "values": {"electron_mass_mₑ": 4.9, "electron_masses_by_direction_mₑ": {"along b": 1.9, "at 4° from a": 15, "at 4° from the normal to the ab plane": "over 50"}, "electron_density_of_states_mass_mₑ": 7.2, "effective_density_of_conduction_states_at_300_K_per_cm3": 4.9e+20, "conduction_bottom_at": "Γ", "distance_to_the_next_conduction_band_eV": 0.02, "hole_mass_mₑ": 9.0, "hole_masses_by_direction_mₑ": {"along b": 3.3, "at 2° from a": 38, "at 2° from the normal to the ab plane": "over 50"}, "hole_density_of_states_mass_mₑ": 7.4, "effective_density_of_valence_states_at_300_K_per_cm3": 5e+20, "valence_top_at": "zone-boundary point k = (1, 0, −0.5)", "distance_to_the_next_valence_band_eV": 0.02}, "structure": {"cell": {"a": 15.991, "b": 5.78, "c": 14.488, "beta": 95.82}, "sites": [["C", "4c", 0.0288, -0.0047, 0.2134], ["C", "4c", 0.065, 0.0478, 0.3847], ["C", "4c", 0.0784, 0.3778, 0.2758], ["C", "4c", 0.0871, 0.1159, 0.2884], ["C", "4c", 0.1022, 0.4572, 0.9253], ["C", "4c", 0.1091, 0.6279, 0.5954], ["C", "4c", 0.1323, 0.2437, 0.9584], ["C", "4c", 0.1472, 0.5849, 0.8658], ["C", "4c", 0.176, 0.2517, 0.6483], ["C", "4c", 0.1906, 0.4916, 0.6108], ["C", "4c", 0.2077, 0.1591, 0.9316], ["C", "4c", 0.2224, 0.5, 0.838], ["C", "4c", 0.2307, 0.1395, 0.2258], ["C", "4c", 0.2523, 0.2867, 0.8717], ["C", "4c", 0.2447, 0.1338, 0.3297], ["H", "4c", 0.0004, 0.0958, 0.3937], ["H", "4c", 0.0358, 0.0555, 0.7851], ["H", "4c", 0.0143, 0.4279, 0.2867], ["H", "4c", 0.0308, 0.8083, 0.2235], ["H", "4c", 0.0432, 0.5245, 0.9449], ["H", "4c", 0.0478, 0.034, 0.1447], ["H", "4c", 0.0719, 0.8611, 0.3947], ["H", "4c", 0.0609, 0.5259, 0.5551], ["H", "4c", 0.0867, 0.6744, 0.6616], ["H", "4c", 0.1069, 0.1358, 0.4378], ["H", "4c", 0.0973, 0.1428, 0.0046], ["H", "4c", 0.0887, 0.4309, 0.2054], ["H", "4c", 0.121, 0.4753, 0.3252], ["H", "4c", 0.1187, 0.787, 0.5573], ["H", "4c", 0.1239, 0.7518, 0.8405], ["H", "4c", 0.1408, 0.2587, 0.7088], ["H", "4c", 0.14, 0.1512, 0.5943], ["H", "4c", 0.1893, 0.7218, 0.1505], ["H", "4c", 0.2317, -0.006, 0.9578], ["H", "4c", 0.2134, 0.3111, 0.1989], ["H", "4c", 0.2336, 0.2992, 0.3623], ["H", "4c", 0.2357, 0.1652, 0.6684], ["H", "4c", 0.2507, 0.822, 0.4821], ["O", "4c", 0.2212, 0.4704, 0.5202], ["N", "4c", 0.1724, 0.0225, 0.2806]], "relaxed_in": "r²SCAN+rVV10", "starting_structure": "a measured one from the Crystallography Open Database"}, "ground_state": {"method": "r²SCAN+rVV10", "program": "dft", "energy_above_hull_meV_per_atom": 131, "magnetic_order": "none"}, "notes_on_the_results": {"notes": ["Electrons, whose edge lies at Γ: 1.89 mₑ along b, 14.7 at 4° from a and 54 at 4° from the normal to the ab plane, with a harmonic mean of 4.87. Their density-of-states mass, with all bands and valleys, is 7.22 mₑ. At the edge's own wavevector, the next band lies 0.47 eV higher. Among the states within 0.1 eV of the edge, that vertical distance falls to about 0.02 eV.", "Holes, whose edge lies at the zone-boundary point k = (1, 0, −0.5): 3.30 mₑ along b, 38.3 at 2° from a and 330 at 2° from the normal to the ab plane, with a harmonic mean of 9.03. Their density-of-states mass, with all bands and valleys, is 7.36 mₑ. At the edge's own wavevector, the next band lies 0.05 eV lower. Among the states within 0.1 eV of the edge, that vertical distance falls to about 0.02 eV.", "HSE06 puts the valence top at zone-boundary point k = (1, 0, 0), so the holes' masses may differ from these.", "The remaining notes are on the crystal's structure and ground state.", "Its volume ends 7% smaller than in the measured structure from which it began. The calculation leaves out thermal and zero-point expansion."], "on_the_method": {"known_error": "We have no test on crystals of molecules or on bands as narrow as its electrons' and holes', whose masses depend strongly on the functional, and whose real carriers often hop as small polarons."}}, "run_times": {"this_property": ["r²SCAN+rVV10 single point with band energies, 6 runs (80 atoms, 16 k-points): from 7 s (bands at 1 k-point) to 3.5 min (bands at 320 k-points) on 16 vCPUs, summing to 10 min.", "BoltzTraP2, band interpolation and Boltzmann transport (80 atoms, 6 bands, 443 irreducible k-points): 4 s on 4 vCPUs (AMD EPYC).", "Together these used 2.8 vCPU-hours."]}}